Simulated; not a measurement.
{"formula": "Zr3PtP", "space_group": "Cmcm", "property": "plasma frequency and Fermi velocity", "method": {"name": "r²SCAN", "program": "The DFT code and BoltzTraP2 26.3.1", "known_error": "In our tests on 28 metals, its plasma frequencies missed the measured ones by 13% in the median and were mostly too high, most of all in the magnets Fe and FeSn, at 1.7 and 2.6 times the measured."}, "notes": ["BoltzTraP2 interpolated the bands from 1205 irreducible k-points. The sums over the Fermi surface are at 300 K, without spin–orbit coupling. The plasma frequency is Drude's, unscreened. All electrons are taken to have one mean free path λ, which isn't calculated. Correlations that make electrons heavier are left out."], "structure": {"cell": {"a": 3.605, "b": 11.742, "c": 9.564}, "sites": [["Zr", "4c", 0, 0.0719, 0.25], ["Zr", "8f", 0, 0.3547, 0.0702], ["Pt", "4c", 0, 0.7482, 0.25], ["P", "4a", 0, 0, 0]], "relaxed_in": "r²SCAN", "starting_structure": "a calculated one from the Open Quantum Materials Database"}, "values": {"plasma_frequency_eV": 2.95, "rms_fermi_velocity_1e5_m_per_s": 3.84, "resistivity_times_mean_free_path_1e-16_ohm_m2": 23.3, "lowest_plasma_frequency_eV": 2.09, "highest_plasma_frequency_eV": 3.8, "resistivity_times_mean_free_path_along_best_axis_1e-16_ohm_m2": 15.7, "resistivity_times_mean_free_path_along_worst_axis_1e-16_ohm_m2": 37.2}, "ground_state": {"method": "r²SCAN", "program": "dft", "energy_above_hull_meV_per_atom": 83, "magnetic_order": "none"}, "notes_on_the_results": {"notes": ["The plasma frequency is 3.80 eV along a, 2.69 along b and 2.09 along c, with a root mean square of 2.95. On their own k-mesh, these sums have 0.46 states per eV and atom at the Fermi level.", "The resistivity times λ is 15.7 × 10⁻¹⁶ Ω m² along a, 25.9 along b and 37.2 along c, with a harmonic mean of 23.3."]}, "run_times": {"this_property": ["r²SCAN single point with band energies, 7 runs (10 atoms, 288 k-points): from 12 s (bands at 88 k-points) to 42 s (bands at 1,205 k-points) on 16 vCPUs, summing to 2.7 min.", "BoltzTraP2, band interpolation and Boltzmann transport, 4 runs (10 atoms, 8 bands): from 3 s (197 irreducible k-points) to 10 s (1,205 irreducible k-points) on 4 vCPUs (AMD EPYC), summing to 22 s.", "Together these used 45 vCPU-minutes."]}}